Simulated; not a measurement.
{"formula": "HgCdSe2", "space_group": "I-42d", "property": "surface energy and band edges", "of": {"face": "(1 1 0)", "termination": "HgCdSe2, with HgCdSe2 at 2.16 Å beneath it as cut"}, "method": {"name": "r²SCAN+rVV10 on a slab, with HSE06 for the band edges that are marked so", "program": "dft", "known_error": "In our tests on ten faces, ionisation energies were on average 0.4 eV off in HSE06 and 0.8 in r²SCAN, and up to 1.1 and 1.7 too low (MgO), and seven faces' affinities 0.3 and 0.4 eV off on average, and up to 0.9 and 1.2; the surface energy is untested."}, "notes": ["The cut breaks 3.8 Cd–Se (2.64 Å) and 3.8 Hg–Se (2.66 Å) bonds per nm², for the two new faces together.", "The slab is bare and stoichiometric. A learned potential (PET-OMat) chose its cut and starting positions, from which r²SCAN+rVV10 relaxed it, with its middle held. A reconstruction may have been missed.", "The remaining notes are on the crystal's structure and ground state.", "The ground state's two gaps alone don't show whether spin–orbit coupling has inverted the bands."], "caution": "Some of these results are doubtful; see the notes after them.", "values": {"surface_energy_J_per_m2": 0.38, "ionisation_energy_eV": 5.72, "electron_affinity_eV": 5.56, "ionisation_energy_hse06_eV": 5.99, "electron_affinity_hse06_eV": 5.32, "gap_at_face_eV": 0.16, "tensile_surface_stress_averaged_over_directions_N_per_m": 0.3, "outer_atoms_move_out_from_slab_middle_A": {"Se": 0.22, "Cd": -0.57, "Hg": -0.56}}, "structure": {"cell": {"a": 6.117, "c": 12.268}, "sites": [["Hg", "4a", 0, 0, 0], ["Cd", "4b", 0, 0, 0.5], ["Se", "8d", 0.2531, 0.25, 0.125]], "relaxed_in": "r²SCAN+rVV10", "starting_structure": "a calculated one from the Alexandria database", "slab": {"atoms": 40, "thickness_A": 21.6, "surface_cell": {"a": 7.51, "b": 7.51, "gamma": 109.6}}}, "ground_state": {"method": "r²SCAN+rVV10", "program": "dft", "energy_above_hull_meV_per_atom": 17, "magnetic_order": "none"}, "notes_on_the_results": {"notes": ["The values leave out spin–orbit coupling, which takes the crystal's gap from 0.16 to 0.06 eV, and can move both band edges. If it inverts the bands, the real face may have states that cross the gap.", "The remaining notes are on the crystal's structure and ground state.", "In r²SCAN+rVV10, a gap as narrow as this crystal's is often half the real one, or less."]}, "run_times": {"this_property": ["The learned potential PET-OMat, first guess at the structure, which DFT may not use (8 atoms): 9 s on 4 vCPUs (Intel Xeon).", "The learned potential PET-OMat, screening and relaxations of candidate slabs, 3 runs (at most 128 atoms): from 43 s (1 face) to 5.2 min (13 faces) on 16 vCPUs (AMD EPYC), summing to 7.5 min.", "r²SCAN+rVV10 relaxation in a fixed cell, 10 runs (cell with vacuum): from 48 s (24 atoms, 9 k-points, 6 steps) to 5.7 min (64 atoms, 8 k-points, 8 steps) on 16 vCPUs (Intel Xeon), summing to 26 min.", "r²SCAN+rVV10 single point, 22 runs: from 18 s (8 atoms, 160 k-points) to 5.5 min (64 atoms, 36 k-points, cell with vacuum) on 16 vCPUs (Intel Xeon), summing to 44 min.", "r²SCAN+rVV10 single point, 3 runs: from 16 s (8 atoms, 128 k-points) to 84 s (16 atoms, 105 k-points) on 4 vCPUs (Intel Xeon), summing to 3.0 min.", "r²SCAN+rVV10 single point with band energies, 5 runs (cell with vacuum): from 91 s (40 atoms, 16 k-points, bands at 20 k-points) to 5.2 min (64 atoms, 15 k-points, bands at 17 k-points) on 16 vCPUs (Intel Xeon), summing to 20 min.", "r²SCAN+rVV10 single point with band energies (8 atoms, 75 k-points, bands at 1 k-point): 15 s on 4 vCPUs (Intel Xeon).", "HSE06 single point, 6 runs: from 20 s (8 atoms, 75 k-points) to 16 min (48 atoms, 6 k-points, cell with vacuum) on 16 vCPUs, summing to 46 min.", "HSE06 single point with band energies (8 atoms, 75 k-points, bands at 3 k-points): 35 s on 16 vCPUs (AMD EPYC).", "Together these used 39 vCPU-hours.", "These runs were for 5 cuts of its faces together."]}}